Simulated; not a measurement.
{"formula": "K4As2Se5", "space_group": "P2_1/c", "property": "spin–orbit splittings at the band edges", "method": {"name": "r²SCAN with spin–orbit coupling", "program": "dft", "known_error": "In our tests on 11 semiconductors with no atom heavier than tellurium, r²SCAN's split-off energies were typically 5% under the measured ones (in Carrier and Wei, arXiv:cond-mat/0403409), while its gaps are usually too narrow, and its spin splittings have had only one test against measurement (Sakano et al., arXiv:1205.3005)."}, "notes": ["The bands, and so the gap, were made self-consistent with spin–orbit coupling, with no atom moved.", "The crystal has an inversion, which with time reversal keeps every level twofold, so no band's spins are split.", "Coordinates of k are in the reciprocal axes of the conventional cell.", "The remaining notes are on the crystal's structure and ground state.", "The gap in r²SCAN+rVV10 is typically 20 to 30% too narrow, by our tests."], "values": {"r²SCAN_gap_without_the_coupling_eV": 1.56, "r²SCAN_gap_with_the_coupling_eV": 1.55, "valence_top_at": "near k = (0.25, 0, 0.08)", "conduction_bottom_at": "near k = (0.13, 0, −0.04)", "valence_spin_splitting_meV": 0, "valence_spin_splitting_coefficient_α_eV_Å": 0, "conduction_spin_splitting_meV": 0, "conduction_spin_splitting_coefficient_α_eV_Å": 0}, "structure": {"cell": {"a": 7.605, "b": 22.793, "c": 9.561, "beta": 122.3}, "sites": [["K", "4e", 0.2368, 0.155, 0.4908], ["K", "4e", 0.2484, 0.5397, 0.996], ["K", "4e", 0.2489, 0.5474, 0.496], ["K", "4e", 0.2539, 0.7453, 0.4985], ["As", "4e", 0.1535, 0.1428, 0.859], ["As", "4e", 0.3558, 0.148, 0.1735], ["Se", "4e", 0.1994, 0.6431, 0.7333], ["Se", "4e", 0.2368, 0.2303, 0.7776], ["Se", "4e", 0.2429, 0.0614, 0.7593], ["Se", "4e", 0.2632, 0.0581, 0.2391], ["Se", "4e", 0.3006, 0.6421, 0.2602]], "relaxed_in": "r²SCAN+rVV10", "starting_structure": "a calculated one from the Materials Project"}, "ground_state": {"method": "r²SCAN+rVV10", "program": "dft", "energy_above_hull_meV_per_atom": 0, "magnetic_order": "none"}, "notes_on_the_results": {"notes": ["Without the coupling, neither edge is a threefold level that lies clear of the other bands, so no split-off energy is given."]}, "run_times": {"this_property": ["r²SCAN single point, 2 runs (44 atoms): 8 s (9 k-points) and 17 s (30 k-points) on 16 vCPUs (AMD EPYC).", "r²SCAN single point with band energies, 2 runs (44 atoms, 9 k-points): 29 s (bands at 34 k-points) and 36 s (bands at 55 k-points) on 16 vCPUs (AMD EPYC).", "r²SCAN+SOC single point with band energies (44 atoms, 9 k-points, with a search for the band edges over many further k-points): 55 s on 16 vCPUs (AMD EPYC).", "Together these used 39 vCPU-minutes."]}}